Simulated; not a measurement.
{"what": "Modifying a surface, as before an etch: added Br, on bare CoSi₂(111), ending in a Si–Co–Si trilayer", "coverage": "1 Br atom in the cell, which is 0.9 per nm², or 1/9 for each (1×1) cell of the unreconstructed face", "series": "The coverage changes, through 1, 4, 9, 14 and 18 in the cell.", "method": "Plane-wave PAW DFT in our DFT code, with a smooth cutoff centred on 570 eV, a shifted 3×3 mesh, a dipole correction, and Gaussian smearing of 0.2 eV, extrapolated to zero. Slabs and gases were relaxed in r²SCAN+rVV10. RPBE and rev-vdW-DF2 are single points on the r²SCAN+rVV10 structures and lattice, and of those only rev-vdW-DF2 has dispersion. The cell keeps the untreated lattice, so a modified layer can be strained. Energies have no zero-point, thermal or spin–orbit terms, and none is a barrier. Each slab's energy had a search for lower electronic states, spin-polarised ones included. Each gas is the lowest of a few shapes, in each functional's own lowest spin, which needn't be the measured ground state.", "starting_surface": "Co₂₇Si₅₄, over 109.8 Å². The slab was cut from the bulk crystal, with 3 Si–Co–Si trilayers. The lowest is held at the bulk's places.", "search": "Basin hopping with short anneals, on the learned potentials PET-MAD-XS and PET-MAD-S (1.6), which have no spin, tried 6,005 structures, with the added atoms on the surface, in its bonds and beneath it. The lowest structures with other added elements were also tried here, first on a learned potential. The surface's own atoms could move, but none was added or lost. A structure didn't count if a molecule had come off, if two like added atoms had bonded, if one lay among the held atoms, or if it stood over 6 Å above the starting top. DFT calculated 4 of them and relaxed 3, with PET-MAD-S choosing the optimiser's steps. DFT ranked them without spin, apart from the few that had a search for lower states. The lowest in this cell needn't be the real surface's form, nor one that it can reach.", "known_errors": "This surface's values haven't been checked against measurements. On elemental metals, r²SCAN+rVV10 overbound 14 measured adatoms by a mean 12% of their bonds (0.41 eV), and RPBE erred by 5%. Against nine measured enthalpies of reactions among main-group gases, the bare electronic energies were off by a mean 2% (0.16 eV) in r²SCAN+rVV10, 8% in RPBE, 5% in rev-vdW-DF2 and 2% in HSE06. Against four of tungsten's fluorides, which also lack spin–orbit coupling, r²SCAN+rVV10 overbound by a mean 7% (0.9 eV). Removal energies haven't been checked against measurements, and aren't etch rates. They can jump by several eV between coverages, with how well the hole heals. Of about 1,600 whose remaining atoms another calculation also reached, a fifth were over 10% lower with the rest in its lowest known form. RPBE's removal energies can be far below the others'. In one test each on Si, TiN and HfO₂, relaxing the slabs in RPBE at its own volume raised them by 1, 5 and 19% (up to 0.65 eV), which closed under a fifth of that difference. A second search, twice as hard and from another seed, ended over 0.05 eV a cell above or below the first in 3 of 78 plain overlayers, and in 33 of 76 rebuilt layers. Those 33 differed by a median 3% of the mean reaction energy (0.04 eV), and four by over 10%. On the same structures and one k-point, VASP differed from our DFT code by a mean 0.7% in both 173 reaction energies (0.01 eV) and 100 removal energies (0.03 eV). ", "lowest_structure_in_r²SCAN+rVV10": "The added atoms lie on the surface, and break none of its back bonds.", "reaction_energies_eV (negative is downhill)": [{"reaction": "1/2 Br₂(g) → Br(surface)", "mean_from_the_starting_surface": {"r²SCAN+rVV10": -1.89, "RPBE": -1.23, "rev-vdW-DF2": -1.63}, "methods_on_its_sign": "they agree"}, {"reaction": "Br(g) → Br(surface)", "mean_from_the_starting_surface": {"r²SCAN+rVV10": -3.06, "RPBE": -2.34, "rev-vdW-DF2": -2.87}, "methods_on_its_sign": "they agree"}, {"reaction": "HBr(g) → Br(surface) + 1/2 H₂(g)", "mean_from_the_starting_surface": {"r²SCAN+rVV10": -1.37, "RPBE": -0.75, "rev-vdW-DF2": -1.18}, "methods_on_its_sign": "they agree"}], "taking_off_an_atom": {"about": "The energy to take one atom of the surface into the gas, alone or with ligands from within 5 Å. PET-MAD-S ranked up to 12 unlike atoms that have enough within that reach, mostly with only their own and the nearest others, and DFT relaxed what the easiest of those left behind. That had no further search, so each value is an upper bound on its reaction's energy in this cell. A lone atom was taken from a modified site. Bonds and moves are net changes, since a like atom can drop into the hole. Only these products were tried.", "from_this_surface": [{"leaves_as": "Co(g)", "its_unpaired_electrons_in_r²SCAN+rVV10": 3, "energy_eV": {"r²SCAN+rVV10": 6.09, "RPBE": 5.46, "rev-vdW-DF2": 6.36}, "methods_on_the_sign": "they agree", "bonds_cut": {"Co–Si": 7, "Co–Br": 1}, "atoms_tried": 1, "largest_move_of_the_rest_Å": 0.21}], "from_the_starting_surface": [{"leaves_as": "Co(g)", "its_unpaired_electrons_in_r²SCAN+rVV10": 3, "energy_eV": {"r²SCAN+rVV10": 6.18, "RPBE": 5.77, "rev-vdW-DF2": 6.63}, "methods_on_the_sign": "they agree", "bonds_cut": {"Co–Si": 7}, "atoms_tried": 1, "largest_move_of_the_rest_Å": 0.15}]}, "the_modified_layer": {"about": "All in r²SCAN+rVV10, as means over each group. For the surface's own atoms, two numbers are the values before and after the modification. Bonds are judged by distance. A back bond joins two of the starting surface's atoms, other than H and terminal groups, and counts as broken once it's 25% longer or another atom has gone into it. ICOHP (more negative for a stronger covalent bond, and not a bond energy) and the bond order ICOBI come from our DFT code's own, still provisional projection, and compare only between bonds of the same elements. Bader's charges are left out where their basins are in doubt. Löwdin's depend on the projection, and show only trends.", "added_atoms": [{"atoms": "1 Br, bonded to 1 Co and 1 Si", "height_over_those_Å": 2.12, "Bader_charge_e": -0.54, "Löwdin_charge_e": -0.07, "Br–Co": {"length_Å": 2.508, "ICOHP_eV": -1.16, "ICOBI": 0.22}, "Br–Si": {"length_Å": 2.353, "ICOHP_eV": -4.64, "ICOBI": 0.65}}], "lowest_and_highest_added_atom_over_the_starting_top_Å": [1.84, 1.84], "mean_distance_to_the_nearest_like_added_atom_Å": {"Br": 11.26}, "the_surface's_atoms": [{"atoms": "1 Co, bonded to 1 Br of the added atoms", "rise_Å": 0.17, "Bader_charge_e": [-1.03, -0.73], "change_of_Löwdin_charge_e": 0.03, "back_bonds_an_atom": {"before": 7.0, "kept": 7.0}, "kept_back_bonds": {"to": "Si", "length_Å": [2.287, 2.336], "ICOHP_eV": [-2.06, -1.81], "ICOBI": [0.352, 0.312]}}, {"atoms": "1 Si, bonded to 1 Br of the added atoms", "rise_Å": -0.06, "Bader_charge_e": [0.41, 0.78], "change_of_Löwdin_charge_e": 0.18, "back_bonds_an_atom": {"before": 3.0, "kept": 3.0}, "kept_back_bonds": {"to": "Co", "length_Å": [2.264, 2.259], "ICOHP_eV": [-2.43, -2.24], "ICOBI": [0.438, 0.386]}}], "broken_back_bonds_in_the_cell": 0}, "levels_eV": {"work_function_before_and_after": {"r²SCAN+rVV10": [5.33, 5.17], "RPBE": [5.05, 4.9], "rev-vdW-DF2": [5.3, 5.16]}, "its_change": {"r²SCAN+rVV10": -0.16, "RPBE": -0.15, "rev-vdW-DF2": -0.14}}, "other_structures": {"others_that_r²SCAN+rVV10_relaxed_to_within_0.01_to_0.2_eV_a_cell": 0, "some_with_other_sites_or_bonds (which needn't be the next lowest)": [{"r²SCAN+rVV10_energy_above_this_one_eV_a_cell": 0.46, "added_atoms": "1 Br bonded to 1 Co and 1 Si. Broken bonds of the surface's own: 1. New ones: 3."}]}, "structure": {"about": "Relaxed in r²SCAN+rVV10, in Cartesian Å, and without its 36 deepest atoms.", "cell": [[11.259, 0.0, 0.0], [-5.629, 9.75, 0.0], [0.0, 0.0, 27.0]], "added": ["Br 2.65 9.30 11.43"], "others": ["Si -1.86 5.41 9.61", "Si 3.74 2.17 9.60", "Si 5.65 5.41 9.58", "Si -3.74 8.65 9.57", "Si -0.09 8.63 9.57", "Si 7.50 2.26 9.57", "Si 1.89 5.40 9.56", "Si 0.02 2.16 9.56", "Si 3.84 8.61 9.53", "Co 7.49 0.01 9.10", "Co 0.02 6.50 8.94", "Co -1.87 3.24 8.94", "Co 5.62 3.24 8.93", "Co 3.75 0.01 8.93", "Co 1.88 3.25 8.93", "Co -3.73 6.49 8.92", "Co -5.61 9.73 8.86", "Co 3.78 6.49 8.86", "Si 1.89 7.59 8.16", "Si 9.38 1.07 8.16", "Si 5.65 1.07 8.16", "Si 0.00 4.33 8.14", "Si -1.87 7.57 8.12", "Si 7.52 4.34 8.12", "Si 1.89 1.09 8.12", "Si 3.76 4.32 8.12", "Si 5.69 7.55 8.11", "Si 1.88 9.75 6.72", "Si 0.00 6.50 6.64", "Si -1.87 3.25 6.64", "Si 5.64 3.24 6.64", "Si -1.87 9.75 6.63", "Si 1.88 3.25 6.63", "Si -3.74 6.49 6.62", "Si 3.76 6.49 6.58", "Si 0.01 0.00 6.58", "Co 1.88 7.60 5.87", "Co 9.37 1.07 5.87", "Co 5.66 1.07 5.86", "Co 0.00 4.33 5.84", "Co -1.87 7.58 5.84", "Co 7.51 4.33 5.84", "Co 5.63 7.58 5.83", "Co 3.76 4.32 5.83", "Co 1.89 1.09 5.83"]}, "run_times": ["r²SCAN+rVV10 relaxation of the starting surface in our DFT code, with other functionals' single points (81 atoms): 1,165 s on 16 vCPUs (AMD EPYC).", "r²SCAN+rVV10 relaxations of a gas in our DFT code, with other functionals' single points, 5 runs (1 to 2 atoms): 29 to 666 s each on 8 vCPUs (AMD EPYC).", "relaxations with the treatment undone, on the learned potential PET-MAD-S (1.6): 31 s on 32 vCPUs (AMD EPYC).", "r²SCAN+rVV10 relaxations of the surfaces that products leave behind, in our DFT code, with other functionals' single points, 2 runs (80 to 81 atoms): 651 to 1,987 s each on 32 vCPUs (Intel Xeon).", "basin hopping on the learned potentials PET-MAD-XS and PET-MAD-S (1.6), 2 runs (82 atoms): 740 to 903 s each on 16 vCPUs (AMD EPYC, Intel Xeon).", "r²SCAN+rVV10 relaxations of a coverage's candidates in our DFT code, with other functionals' single points (82 atoms): 6,772 s on 32 vCPUs (Intel Xeon).", "relaxations with a learned potential, and not DFT (82 atoms): 1 s on one shared H100."]}